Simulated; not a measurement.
{"formula": "WS2", "space_group": "P-6m2", "property": "point defect", "of": {"defect": "P on S's site", "site": ["S", "2h", "1/3", "2/3", 0.0809]}, "method": {"name": "r²SCAN+rVV10 supercell at one k-point, searched from several starting structures in PBEsol, corrected for its size, and set against HSE06's band edges", "program": "VASP 6.6.1, with our DFT code for the band edges and the permittivity, and pydefect 0.10.1 for the correction", "known_error": "Twenty-four acceptors' levels were 0.26 eV from measured ones on average, and mostly too deep; formation energies were 0.5 eV off for Schottky and Frenkel pairs, nearly all in halides, and a like calculation of neutral oxygen vacancies was 0.8 eV off."}, "notes": ["Only the nearest neighbours are listed, so longer bonds may be left out.", "The remaining notes are on the crystal's structure and ground state.", "The gap in r²SCAN+rVV10 is typically 20 to 30% too narrow, by our tests."], "caution": "Some of these results are doubtful; see the notes after them.", "values": {"host_band_gap_eV": 1.68, "stable_charges": [0, -1], "transition_levels": [{"charges": "0/-1", "above_valence_band_eV": 0.12, "below_conduction_band_eV": 1.56, "kind": "shallow acceptor"}], "formation_energy_with_fermi_level_at_valence_band_top_eV": {"0": 1.24, "-1": 1.36}, "formation_energy_with_fermi_level_in_mid_gap_eV": 0.52, "growth_for_these_energies": {"favours_the_defect": "most", "chemical_potentials_from_elements_at_0_K_eV": {"P": -0.39, "S": -1.12}, "in_equilibrium_with": ["solid WP₂ from the Materials Project"]}}, "structure": {"cell": {"a": 3.169, "c": 19.319}, "sites": [["W", "1a", 0, 0, 0], ["W", "2h", "1/3", "2/3", 0.3233], ["S", "2g", 0, 0, 0.2424], ["S", "2g", 0, 0, 0.4042], ["S", "2h", "1/3", "2/3", 0.0809]], "relaxed_in": "r²SCAN+rVV10", "starting_structure": "a calculated one from the Alexandria database"}, "ground_state": {"method": "r²SCAN+rVV10", "program": "our DFT code", "energy_above_hull_meV_per_atom": 8, "magnetic_order": "none"}, "notes_on_the_results": {"notes": ["Charges from +1 to −1 were calculated, in a supercell of 81 atoms whose images lie 9.5 Å apart. There, at one mean-value k-point, away from Γ, VASP relaxed ten defect structures with PBEsol, and then, with r²SCAN+rVV10, the best at each charge that the defect held. A relaxation stops, often at its first step in the second functional, once it is predicted to gain under 4 meV more in the first or 8 meV in the second, and that gain is counted. One that runs out of steps may have up to 50 meV left. The size correction (after Kumagai and Oba) uses a static permittivity of 4.8 to 12.9 by axis. Of three sites it is on the one that is lowest at a charge of −1, by 0.08 and 0.12 eV in PBEsol. Its other charges were started only there, and on another site its levels may differ.", "Aligned by the mean electrostatic potential, HSE06's valence-band top lies 0.23 eV below r²SCAN+rVV10's, and its conduction-band bottom 0.21 eV above r²SCAN+rVV10's, whose gap is 1.24 eV with the supercell's settings. These values leave out spin–orbit coupling, which narrows the ground state's gap by 0.07 eV. Unless it is said below, a deep level stays put while those edges move, so its depth changes by that edge's shift.", "The level (0/−1) is shallow: no deeper state of its hole was found by a search that began in PBEsol, and a hydrogen-like model with a calculated band mass of 0.74 free-electron masses binds it by roughly 0.12 eV.", "At a charge of −1, it has 3 W at 2.44 Å, where S had 3 W at 2.41 Å.", "With the Fermi level at the valence-band top, the formation energy is 1.29 eV at a charge of +1. By these runs that charge is never stable, and in a larger cell the defect may not keep it.", "With the Fermi level less than 0.32 eV below the conduction-band bottom its energy is below zero, so it would form until it had pushed the Fermi level back.", "The remaining notes are on the crystal's structure and ground state.", "The crystal lies 8 meV per atom above another structure of this formula, a measured one (COD 9012191) in space group P6_3/mmc."]}, "run_times": {"this_property": ["Our DFT code, r²SCAN single point, 2 runs (9 atoms): 6 s (98 k-points) and 12 s (288 k-points) on 4 vCPUs (AMD EPYC).", "Our DFT code, r²SCAN single point with band energies, 3 runs (9 atoms, 98 k-points): from 6 s (bands at 8 k-points) to 14 s (bands at 67 k-points) on 4 vCPUs (AMD EPYC), summing to 29 s.", "Our DFT code, HSE06 single point with band energies (9 atoms, 162 k-points, bands at 2 k-points): 59 s on 16 vCPUs (Intel Xeon).", "Our DFT code, r²SCAN single point with band energies (9 atoms, 162 k-points, bands at 4 k-points): 9 s on 4 vCPUs (Intel Xeon).", "Our DFT code, r²SCAN DFPT Γ-point phonons, permittivity and Born charges with their ground state (9 atoms, 162 k-points, further k-points of its own for the field's response): 32 s on 16 vCPUs (Intel Xeon).", "pydefect, finite-size charge corrections, 10 runs: 2 to 3 s each on 4 vCPUs (Intel Xeon), summing to 24 s.", "Its runs, timed or not, include those on the perfect crystal, and any on an element, but not those behind its hull of competing phases."]}}